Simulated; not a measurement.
{"formula": "HfTaSb", "space_group": "I4/mmm", "property": "electric field gradients and quadrupole couplings", "method": {"name": "r²SCAN", "program": "dft", "known_error": "In our tests on 74 crystals, 83 quadrupole couplings of various elements lay typically 10% from the measured ones, and within 25% four times in five, though small ones can be far off."}, "notes": ["The gradients are for atoms at rest. Vzz is the tensor's principal value of largest size. A coupling is the size of eQVzz/h, for the isotope's tabulated quadrupole moment Q (Stone, IAEA, INDC(NDS)-0833, 2021).", "Spin–orbit coupling is left out, which can move the gradients at and beside Hf, Ta and Sb. In our tests it moved some heavy elements' by next to nothing, and Bi's in Bi₂Se₃ by over half."], "caution": "Some of these results are doubtful; see the notes after them.", "values": {"sites": {"Hf": {"Vzz_1e21_V_per_m2": -18.9, "asymmetry": 0.0, "isotope": "177Hf", "quadrupole_coupling_size_MHz": 1539, "highest_NQR_line_MHz": 330}, "Ta": {"Vzz_1e21_V_per_m2": -28.8, "asymmetry": 0.09, "isotope": "181Ta", "quadrupole_coupling_size_MHz": 2205, "highest_NQR_line_MHz": 472}, "Sb": {"Vzz_1e21_V_per_m2": -0.68, "asymmetry": 0.0, "Vzz_axis": "along c (towards a neighbouring Hf)", "isotope": "121Sb", "quadrupole_coupling_size_MHz": 8.89, "highest_NQR_line_MHz": 2.67}}}, "structure": {"cell": {"a": 4.122, "c": 14.655}, "sites": [["Hf", "4e", 0, 0, 0.1603], ["Ta", "4c", 0, 0.5, 0], ["Sb", "4e", 0, 0, 0.3583]], "relaxed_in": "r²SCAN", "starting_structure": "a guess, made by putting other elements into a structure that a learned potential had relaxed, and scaling its cell"}, "ground_state": {"method": "r²SCAN", "program": "dft", "energy_above_hull_meV_per_atom": 17, "magnetic_order": "none"}, "notes_on_the_results": {"notes": ["By Löwdin's projections, Sb's p orbital along the axis of Vzz holds 1.25 electrons, and the two across it 1.22 each on average. These counts move charge from anions to cations, so they compare only between sites with like neighbours, and to about 0.03 electron. In our tests an imbalance of under 0.2 electron followed the gradient poorly.", "At Hf and Ta, a coarser mesh of k-points may change the gradient by up to a quarter, or by 0.04 × 10²¹ V/m² where it is small."]}, "run_times": {"this_property": ["r²SCAN single point with electric field gradients (6 atoms, 3,200 k-points): 14 s on 16 vCPUs (AMD EPYC).", "r²SCAN single point with electric field gradients (6 atoms, 1,728 k-points): 25 s on 4 vCPUs (AMD EPYC).", "r²SCAN single point (6 atoms, 800 k-points): 19 s on 4 vCPUs (AMD EPYC).", "Together these used 6.7 vCPU-minutes."]}}